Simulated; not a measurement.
{"formula": "Ba6Ag3Ge5", "space_group": "Cm", "property": "relaxed structure and formation energy", "method": {"name": "r²SCAN", "program": "dft", "known_error": "On alloys and other crystals with few anions or none in our tests, it missed measured formation enthalpies by 0.05 eV per atom and volumes by 1.5% on average. Its competing phases and elements may have used any of our builds. Put on one zero, their energies agreed within 0.13 meV per atom in nine of ten, but about one magnetic run in fifty ended in another state."}, "notes": ["A learned potential took the relaxation's first steps, and DFT finished it. No distortion of lower symmetry was looked for, except any that an order of spins or orbitals brings, so the crystal may be unstable against one.", "The hull is built from a list of measured and predicted phases of these elements, in the same method. Most of those were relaxed by a learned potential and then loosely by DFT, which in a few left the potential's cell as it was.", "In our tests the cohesive energies of 22 transition metals missed by 0.4 eV per atom on average, and a compound carries its elements' errors in proportion.", "The states at the Fermi level are averaged over about 0.1 eV.", "A label such as Ba1 counts that element's sites, in the structure's order.", "The formation energy is relative to bcc Ba, fcc Ag and diamond Ge.", "Our list of phases has no other structure of this formula, so none was compared."], "structure": {"cell": {"a": 11.871, "b": 4.97, "c": 15.715, "beta": 111.6}, "sites": [["Ba", "2a", 0, 0, 0], ["Ba", "2a", 0.0625, 0, 0.539], ["Ba", "2a", 0.1524, 0, 0.3055], ["Ba", "2a", 0.2069, 0, 0.8478], ["Ba", "2a", 0.3529, 0, 0.1534], ["Ba", "2a", 0.8554, 0, 0.6957], ["Ag", "2a", 0.3725, 0, 0.5277], ["Ag", "2a", 0.7258, 0, 0.4646], ["Ag", "2a", 0.8643, 0, 0.3126], ["Ge", "2a", 0.4658, 0, 0.3858], ["Ge", "2a", 0.5054, 0, 0.8489], ["Ge", "2a", 0.5582, 0, 0.7027], ["Ge", "2a", 0.6497, 0, 0.1463], ["Ge", "2a", 0.7012, 0, 0.9983]], "relaxed_in": "r²SCAN", "before_relaxation": {"source": "a guess, made by putting other elements into another crystal's structure, and relaxing or resizing it with learned potentials", "space_group": "Cm", "cell": {"a": 11.958, "b": 4.944, "c": 15.783, "beta": 112.18}, "sites": [["Ba", "2a", 0, 0, 0], ["Ba", "2a", 0.0429, 0, 0.5363], ["Ba", "2a", 0.1552, 0, 0.3073], ["Ba", "2a", 0.1991, 0, 0.8473], ["Ba", "2a", 0.3506, 0, 0.1488], ["Ba", "2a", 0.8492, 0, 0.6972], ["Ag", "2a", 0.3549, 0, 0.5345], ["Ag", "2a", 0.7065, 0, 0.4664], ["Ag", "2a", 0.8597, 0, 0.3048], ["Ge", "2a", 0.4597, 0, 0.382], ["Ge", "2a", 0.499, 0, 0.8503], ["Ge", "2a", 0.5503, 0, 0.7036], ["Ge", "2a", 0.6487, 0, 0.1444], ["Ge", "2a", 0.6987, 0, 0.9962]]}}, "values": {"formation_energy_eV_per_atom": -0.556, "energy_above_hull_meV_per_atom": 27, "cohesive_energy_eV_per_atom": 3.43, "band_gap_eV": 0.0, "states_at_fermi_level_per_eV_per_atom": 0.29, "unenhanced_sommerfeld_coefficient_mJ_per_K2_per_mol_of_atoms": 0.68, "density_g_per_cm3": 5.82, "volume_Å3_per_atom": 30.79, "magnetic_order": "none", "dimensions_of_bonding": 3, "is_polar": true, "nearest_neighbours_Å": {"Ge–Ge": 2.59, "Ag–Ge": 2.82, "Ba–Ag": 3.32, "Ba–Ge": 3.36}, "neighbours": {"Ba1 and Ba4": "7 Ge at 3.40 to 3.54 Å and 6 Ba at 3.97 to 4.26 Å", "Ba2": "7 Ag at 3.32 to 3.75 Å, 4 Ge (2 at 3.36 and 2 at 3.59 Å) and 4 Ba (1 at 4.07, 1 at 4.18 and 2 at 4.25 Å)", "Ba3": "6 Ag (2 at 3.40, 1 at 3.46 and 3 at 3.51 Å), 5 Ge (1 at 3.46, 2 at 3.52 and 2 at 3.84 Å) and 4 Ba (1 at 3.95, 1 at 4.18 and 2 at 4.28 Å)", "Ba5": "6 Ge at 3.40 to 3.57 Å, 2 Ag at 3.49 Å and 6 Ba at 3.95 to 4.28 Å", "Ba6": "3 Ag (1 at 3.38 and 2 at 3.69 Å), 5 Ge (2 at 3.43, 2 at 3.46 and 1 at 3.57 Å) and 6 Ba (1 at 3.97, 1 at 4.07 and 4 at 4.25 Å)", "Ag1": "2 Ge at 2.82 and 2.83 Å, 2 Ag at 2.99 Å and 6 Ba at 3.32 to 3.75 Å", "Ag2": "1 Ge at 2.87 Å, 3 Ag (2 at 2.99 and 1 at 3.36 Å) and 6 Ba at 3.38 to 3.73 Å", "Ag3": "3 Ge (2 at 2.82 and 1 at 2.90 Å), 1 Ag at 3.36 Å and 6 Ba at 3.46 to 3.51 Å", "Ge1": "4 Ag (2 at 2.82, 1 at 2.83 and 1 at 2.87 Å) and 6 Ba at 3.36 to 3.84 Å", "Ge2 and Ge5": "2 Ge at 2.59 to 2.63 Å (112° apart) and 7 Ba at 3.45 to 3.54 Å", "Ge3 and Ge4": "1 Ge at 2.59 to 2.61 Å, 1 Ag at 2.82 to 2.90 Å (Ge–Ge–Ag 113 to 120°) and 7 Ba at 3.40 to 3.59 Å"}, "lowest_mixture_of_other_formulas": [{"formula": "BaGe", "space_group": "Cmcm", "share_of_atoms": 0.571, "formation_energy_eV_per_atom": -0.719, "structure_is_from": "the Materials Project"}, {"formula": "BaAg2", "space_group": "P6/mmm", "share_of_atoms": 0.286, "formation_energy_eV_per_atom": -0.291, "structure_is_from": "the Materials Project"}, {"formula": "Ba2AgGe3", "space_group": "Fddd", "share_of_atoms": 0.143, "formation_energy_eV_per_atom": -0.621, "structure_is_by_analogy": true}], "energy_above_that_mixture_meV_per_atom": 27}, "notes_on_the_results": {"notes": ["The BaAg₂ in the mixture lies 7 meV per atom below a measured form, which is in space group Imma (COD 2009180).", "No moments survive from a start with parallel spins."]}, "run_times": {"relaxation_and_ground_state": ["The learned potential PET-MAD, first guess at the structure, which DFT may not use (14 atoms): 9 s on 4 vCPUs (AMD EPYC).", "r²SCAN single point (14 atoms, 25 k-points, spin-polarised): 32 s on 4 vCPUs (Intel Xeon).", "r²SCAN single point, 3 runs (14 atoms): from 12 s (98 k-points, light settings) to 28 s (240 k-points) on 16 vCPUs, summing to 59 s.", "r²SCAN relaxation (14 atoms, 120 k-points, 6 steps): 36 s on 16 vCPUs (AMD EPYC).", "r²SCAN single point with band energies (14 atoms, 120 k-points, bands at 168 k-points): 44 s on 16 vCPUs (AMD EPYC).", "Together these used 40 vCPU-minutes."]}}